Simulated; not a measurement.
{"material": "Yb on InGaAs₂(001)", "family": "semiconductors under one contact", "design": {"semiconductor": "InGaAs2", "face": "(001)", "contact": "Yb"}, "name": "Yb on InGaAs₂(001)", "semiconductor": "InGaAs2", "semiconductor_face": "(001)", "contact": "Yb", "contact_structure": "fcc", "contact_space_group": "Fm-3m", "spin": "none, so any magnetic order is left out", "terminating_element": null, "segregated_element": null, "method": "Periodic cells of alternating semiconductor and contact, each with two interfaces and its own orientation of the contact, which takes the strain. The learned potential PET-MAD chose each cell's endings and arrangement. The DFT code then relaxed all but the semiconductor's middle in r²SCAN (PAW, 480 eV). A barrier joins r²SCAN's Fermi level to the bulk's HSE06 band edges through the electrostatic potential in that middle, with spin–orbit coupling in the valence edge. It and the interface energy are means of the cell's two interfaces. The interface energy is against the bulk semiconductor and the strained contact, whose strain energy is the learned potential's, at the chemical potentials given, which are in the middle of any range that is left free, and against the pure element for any added atoms. That with no reservoir has each cell at the potentials that favour it least, of those that the two crystals allow with the difference between the two mixed elements held as given. A relaxation has settled once its forces are under 0.12 eV/Å and the next step promises under 0.03 eV, or once they are under 0.35 eV/Å and two steps have gained under 0.03 eV.", "check_against_measurements": {"summary": "The calculated electron barriers were compared with 84 published values, for cleanly laid metals and a few silicides on 16 semiconductors, and their difference between two semiconductors under one contact was 0.42 eV off (root mean square), or 0.38 eV without two partly finished cases. Diamond, SiC, GaN and ZnO were then set aside, as their barriers had been 0.6 to 1.2 eV off in separate checks of changing the contact, and on the other eleven it was 0.30 eV off, against 0.58 eV for predicting none, with barriers that were 0.16 eV too low on average, and nearly 0.4 eV on ZnS, ZnTe and CdTe. The difference between two contacts on one III–V crystal was worse than predicting none, and so was that between two nitrides or other such compounds on Si or Ge. On Ge, counting a later comparison, six of the seven contacts that were calculated under 0.35 eV measure 0.49 to 0.60. The ordered alloys, InAs, GaSb, AlSb, AlP, BP, BAs, BeTe, CdSe, the polar faces of CdS, compound contacts on any of these but Si and Ge, hole barriers, interface energies and the effect of changing the face are unchecked.", "properties": {"electron barrier": {"bar": "missed, with an error in a change of 0.42 eV, against a bar of 0.40 and 1.50 for predicting no change, once two partly finished cases are counted", "least_change_taken_as_resolved": "0.45 eV"}}, "failed": {"a barrier's change between two contacts on one III–V crystal": "an error in a change of 0.22 eV, against a bar of 0.40 and 0.17 for predicting no change", "a barrier's change between two nitrides or other such compounds on Si or Ge": "an error in a change of 0.36 eV, against a bar of 0.40 and 0.26 for predicting no change"}}, "electron_barrier_eV": -0.6, "hole_barrier_eV": 1.12, "hse06_band_gap_eV": 0.52, "values_are": "means over the cells", "cells_without_a_result": 0, "barrier_standard_error_eV": 0.14, "barrier_standard_error_is": "from the 0.14 eV by which such a contact's cells usually scatter", "chemical_potentials_against_the_elements_eV": {"In": -0.36, "Ga": -0.49, "As": -0.36, "Yb": 0.0}, "cells": [{"contact_face": "(100)", "contact_strains_percent": [1.0, 1.0], "area_angstrom2": 69.0, "formula": "As39Ga16In16Yb28", "electron_barrier_eV": -0.6, "hole_barrier_eV": 1.12, "k_mesh": [4, 4, 1], "largest_force_eV_per_angstrom": 0.1, "relaxation_settled": true, "thickest_mixed_layer_angstrom": 6.8, "contact_atoms": 28, "contact_atoms_over_3.6_angstrom_from_the_semiconductors": 1, "structure_from_the_learned_potential": {"lattice_angstrom": [[8.308, 0.0, 0.0], [0.0, 8.308, 0.0], [1.893, 4.013, 40.529]], "species": ["As", "As", "As", "Yb", "Yb", "Yb", "Yb", "As", "As", "As", "Yb", "Yb", "Yb", "Yb", "In", "In", "In", "In", "As", "As", "As", "As", "Ga", "Ga", "Ga", "Ga", "As", "As", "As", "As", "In", "In", "In", "In", "As", "As", "As", "As", "Ga", "Ga", "Ga", "Ga", "As", "As", "As", "As", "In", "In", "In", "In", "As", "As", "As", "As", "Ga", "Ga", "Ga", "Ga", "As", "As", "As", "As", "In", "In", "In", "In", "As", "As", "As", "As", "Yb", "Yb", "Ga", "Ga", "Ga", "Ga", "Yb", "As", "As", "Yb", "Yb", "As", "Yb", "As", "Yb", "Yb", "Yb", "Yb", "As", "Yb", "Yb", "Yb", "Yb", "Yb", "Yb", "Yb", "Yb", "Yb", "Yb"], "cartesian_positions_angstrom": [[7.973, 1.53, -16.896], [4.341, 7.903, -16.53], [0.529, 5.55, -15.824], [2.144, 2.774, -15.486], [6.217, 4.077, -15.346], [6.83, 8.217, -14.72], [2.658, 7.053, -14.266], [5.983, 6.311, -12.673], [6.392, 2.067, -12.712], [2.122, 1.579, -12.716], [0.128, 4.344, -12.646], [4.134, 3.942, -12.374], [-0.023, 0.09, -11.222], [4.336, 0.157, -11.215], [2.113, 5.853, -10.559], [2.03, 2.89, -10.18], [6.225, 5.616, -10.075], [6.309, 2.826, -10.098], [0.093, 6.246, -8.745], [4.067, 6.252, -8.728], [4.139, 2.07, -8.734], [0.045, 2.029, -8.67], [0.02, -0.054, -7.263], [8.33, 4.173, -7.285], [4.137, -0.004, -7.296], [4.144, 4.17, -7.294], [6.227, 8.305, -5.955], [6.235, 4.161, -5.956], [2.086, 0.001, -5.923], [2.085, 4.153, -5.929], [6.231, 6.231, -4.323], [6.231, 2.077, -4.323], [2.077, 6.231, -4.323], [2.077, 2.077, -4.323], [0.0, 6.231, -2.726], [8.308, 2.077, -2.726], [4.154, 6.231, -2.726], [4.154, 2.077, -2.726], [0.0, 0.0, -1.363], [8.308, 4.154, -1.363], [4.154, 0.0, -1.363], [4.154, 4.154, -1.363], [6.231, 8.308, 0.0], [6.231, 4.154, 0.0], [2.077, 0.0, 0.0], [2.077, 4.154, 0.0], [6.231, 6.231, 1.597], [6.231, 2.077, 1.597], [2.077, 6.231, 1.597], [2.077, 2.077, 1.597], [0.0, 6.231, 3.195], [8.308, 2.077, 3.195], [4.154, 6.231, 3.195], [4.154, 2.077, 3.195], [0.0, 0.0, 4.557], [8.308, 4.154, 4.557], [4.154, 0.0, 4.557], [4.154, 4.154, 4.557], [6.222, 8.336, 5.991], [6.222, 4.128, 5.935], [2.086, 0.014, 5.943], [2.086, 4.065, 5.98], [2.138, 6.222, 7.423], [6.238, 6.183, 7.479], [6.269, 2.138, 7.587], [2.066, 1.982, 7.632], [0.088, 6.338, 9.146], [4.186, 2.12, 9.432], [-0.041, 2.122, 9.435], [4.124, 6.268, 9.356], [2.124, 4.168, 10.116], [6.241, 8.196, 10.106], [7.518, 4.453, 10.503], [3.188, 0.108, 10.73], [5.129, 4.343, 10.886], [0.692, 8.138, 11.262], [7.056, 2.228, 12.669], [0.718, 4.455, 12.697], [4.914, 0.138, 12.788], [2.898, 6.375, 13.171], [2.694, 2.093, 13.391], [4.891, 4.212, 13.361], [7.074, 6.495, 13.633], [0.222, 0.881, 14.816], [0.297, 3.636, 15.983], [5.665, 0.603, 16.032], [4.362, 4.559, 16.257], [1.634, 7.407, 16.544], [6.977, 6.073, 17.072], [3.002, 1.937, 18.972], [7.848, 0.281, 19.315], [4.66, 6.873, 19.257], [1.302, 5.193, 19.421], [6.342, 3.577, 19.268], [0.48, 2.765, 22.418], [5.478, 1.045, 22.512], [2.144, 7.922, 22.036], [7.092, 5.996, 22.372], [3.821, 4.228, 22.232]]}, "structure_relaxed_in_r2scan": {"lattice_angstrom": [[8.308, 0.0, 0.0], [0.0, 8.308, 0.0], [2.132, 4.133, 38.977]], "species": ["As", "As", "As", "Yb", "Yb", "Yb", "Yb", "As", "As", "As", "Yb", "Yb", "Yb", "Yb", "In", "In", "In", "In", "As", "As", "As", "As", "Ga", "Ga", "Ga", "Ga", "As", "As", "As", "As", "In", "In", "In", "In", "As", "As", "As", "As", "Ga", "Ga", "Ga", "Ga", "As", "As", "As", "As", "In", "In", "In", "In", "As", "As", "As", "As", "Ga", "Ga", "Ga", "Ga", "As", "As", "As", "As", "In", "In", "In", "In", "As", "As", "As", "As", "Yb", "Yb", "Ga", "Ga", "Ga", "Ga", "Yb", "As", "As", "Yb", "Yb", "As", "Yb", "As", "Yb", "Yb", "Yb", "Yb", "As", "Yb", "Yb", "Yb", "Yb", "Yb", "Yb", "Yb", "Yb", "Yb", "Yb"], "cartesian_positions_angstrom": [[7.794, 1.563, -16.593], [4.258, 7.857, -16.135], [0.53, 5.596, -15.407], [1.953, 2.723, -15.218], [6.273, 4.093, -15.134], [6.802, 8.155, -14.52], [2.771, 6.874, -13.896], [5.773, 6.248, -12.673], [6.484, 2.028, -12.628], [2.238, 1.358, -12.624], [-0.005, 4.492, -12.565], [4.13, 3.747, -12.482], [0.039, 0.179, -11.144], [4.46, 0.185, -11.146], [2.174, 5.88, -10.719], [2.021, 2.891, -10.277], [6.226, 5.687, -10.073], [6.312, 2.871, -10.065], [0.164, 6.269, -8.784], [4.034, 6.266, -8.735], [4.113, 2.074, -8.741], [0.073, 2.038, -8.66], [0.01, -0.052, -7.278], [8.351, 4.197, -7.316], [4.132, -0.0, -7.306], [4.15, 4.172, -7.319], [6.219, 8.306, -5.944], [6.246, 4.162, -5.958], [2.079, 0.003, -5.912], [2.094, 4.156, -5.921], [6.231, 6.231, -4.323], [6.231, 2.077, -4.323], [2.077, 6.231, -4.323], [2.077, 2.077, -4.323], [0.0, 6.231, -2.726], [8.308, 2.077, -2.726], [4.154, 6.231, -2.726], [4.154, 2.077, -2.726], [0.0, 0.0, -1.363], [8.308, 4.154, -1.363], [4.154, 0.0, -1.363], [4.154, 4.154, -1.363], [6.231, 8.308, 0.0], [6.231, 4.154, 0.0], [2.077, 0.0, 0.0], [2.077, 4.154, 0.0], [6.231, 6.231, 1.597], [6.231, 2.077, 1.597], [2.077, 6.231, 1.597], [2.077, 2.077, 1.597], [0.0, 6.231, 3.195], [8.308, 2.077, 3.195], [4.154, 6.231, 3.195], [4.154, 2.077, 3.195], [0.0, 0.0, 4.557], [8.308, 4.154, 4.557], [4.154, 0.0, 4.557], [4.154, 4.154, 4.557], [6.228, 8.352, 5.956], [6.212, 4.136, 5.917], [2.058, 0.045, 5.924], [2.076, 4.088, 5.981], [2.117, 6.269, 7.466], [6.159, 6.197, 7.496], [6.162, 2.147, 7.624], [2.035, 1.99, 7.697], [0.01, 6.293, 9.184], [4.117, 2.054, 9.506], [-0.142, 2.13, 9.445], [4.067, 6.292, 9.303], [2.133, 4.19, 10.117], [6.264, 8.155, 10.06], [7.393, 4.403, 10.538], [3.216, -0.004, 10.8], [4.943, 4.129, 11.324], [0.793, 7.822, 11.514], [7.416, 2.109, 12.431], [0.946, 4.419, 12.752], [5.137, 0.008, 12.733], [3.362, 6.025, 13.062], [3.014, 2.148, 13.318], [5.573, 3.694, 14.023], [7.285, 6.456, 13.624], [0.45, 0.89, 14.603], [0.094, 3.668, 15.552], [5.866, 0.851, 15.553], [4.462, 4.861, 16.252], [1.704, 7.35, 16.224], [7.189, 6.22, 16.886], [3.005, 2.064, 18.285], [7.878, 0.36, 18.624], [4.776, 7.094, 18.744], [1.347, 5.328, 18.901], [6.436, 3.71, 18.745], [0.527, 2.845, 21.328], [5.542, 1.126, 21.68], [2.228, 8.148, 21.068], [7.137, 6.094, 21.462], [3.877, 4.178, 21.362]]}}], "run_times": ["structure search with the learned potential PET-MAD (99 atoms): 534 s on 16 vCPUs (AMD EPYC).", "r²SCAN relaxation (99 atoms): 2,129 s on 16 vCPUs (AMD EPYC).", "r²SCAN single point (99 atoms): 1,072 s on 16 vCPUs (AMD EPYC)."]}